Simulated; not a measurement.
{"formula": "GaHSe", "space_group": "Cm", "property": "spin–orbit splittings at the band edges", "method": {"name": "r²SCAN with spin–orbit coupling", "program": "dft", "known_error": "In our tests on 11 semiconductors with no atom heavier than tellurium, r²SCAN's split-off energies were typically 5% under the measured ones (in Carrier and Wei, arXiv:cond-mat/0403409), while its gaps are usually too narrow, and its spin splittings have had only one test against measurement (Sakano et al., arXiv:1205.3005)."}, "notes": ["The bands, and so the gap, were made self-consistent with spin–orbit coupling, with no atom moved.", "Coordinates of k are in the reciprocal axes of the conventional cell.", "The remaining notes are on the crystal's structure and ground state.", "The gap in r²SCAN+rVV10 is typically 20 to 30% too narrow, by our tests."], "structure": {"cell": {"a": 6.495, "b": 3.749, "c": 10.462, "beta": 90.42}, "sites": [["Ga", "2a", 0, 0, 0], ["Ga", "2a", 0.0027, 0, 0.2324], ["H", "2a", 0.0464, 0, 0.6291], ["H", "2a", 0.9396, 0, 0.6027], ["Se", "2a", 0.6655, 0, 0.8891], ["Se", "2a", 0.6707, 0, 0.3432]], "relaxed_in": "r²SCAN+rVV10", "starting_structure": "a calculated one from the Open Quantum Materials Database"}, "values": {"r²SCAN_gap_without_the_coupling_eV": 2.43, "r²SCAN_gap_with_the_coupling_eV": 2.38, "valence_top_at": "near k = (0.03, 0.08, 0)", "conduction_bottom_at": "near k = (0.99, 0, 0.28)", "valence_spin_splitting_meV": 2, "conduction_spin_splitting_meV": 57}, "ground_state": {"method": "r²SCAN+rVV10", "program": "dft", "energy_above_hull_meV_per_atom": 13, "magnetic_order": "none"}, "notes_on_the_results": {"notes": ["Without the coupling, neither edge is a threefold level that lies clear of the other bands, so no split-off energy is given.", "Spins at the valence edge: the band's two branches lie 2.4 meV apart. The edge lies 0.142 Å⁻¹ from Γ, where time reversal makes them meet, and 10 meV higher than the band there. That is more than the splitting, so the edge has been moved by something else, and no linear coefficient describes it.", "Spins at the conduction edge: the band's two branches lie 57 meV apart. The edge lies 0.130 Å⁻¹ from the zone-boundary point k = (1, 0, −0.5), where time reversal makes them meet, and 32 meV lower than the band there. The mean of the two branches is lower at the edge too, and without the coupling the edge already lies 0.14 Å⁻¹ from that point. So it has been moved by something besides the splitting, and no linear coefficient describes it. Close to that point the band's branches part by 2αk, with α of 0.39 eV Å roughly across [1 0 0] and next to nothing along it, which doesn't count as the edge's.", "The remaining notes are on the crystal's structure and ground state.", "The crystal's relaxation began in space group P1 with 6 atoms in the primitive cell, and ended within 0.03 Å of the higher symmetry of space group Cm."]}, "run_times": {"this_property": ["r²SCAN single point, 2 runs (6 atoms): 7 s (72 k-points) and 17 s (300 k-points) on 4 vCPUs (AMD EPYC).", "r²SCAN single point with band energies, 4 runs (6 atoms, 72 k-points): from 5 s (bands at 15 k-points) to 20 s (bands at 247 k-points) on 4 vCPUs (AMD EPYC), summing to 40 s.", "r²SCAN+SOC single point with band energies (6 atoms, 72 k-points, with a search for the band edges over many further k-points): 14 s on 16 vCPUs (AMD EPYC).", "Together these used 8.0 vCPU-minutes."]}}